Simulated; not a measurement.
{"formula": "Sc2FeB6", "space_group": "Pbam", "property": "plasma frequency and Fermi velocity", "method": {"name": "r²SCAN", "program": "The DFT code and BoltzTraP2 26.3.1", "known_error": "In our tests on 28 metals, its plasma frequencies missed the measured ones by 13% in the median and were mostly too high, most of all in the magnets Fe and FeSn, at 1.7 and 2.6 times the measured."}, "notes": ["BoltzTraP2 interpolated the bands from 126 irreducible k-points. The sums over the Fermi surface are at 300 K, without spin–orbit coupling. The plasma frequency is Drude's, unscreened. All electrons are taken to have one mean free path λ, which isn't calculated. Correlations that make electrons heavier are left out."], "structure": {"cell": {"a": 8.778, "b": 11.078, "c": 3.333}, "sites": [["Sc", "4g", 0.0567, 0.1289, 0], ["Sc", "4g", 0.1796, 0.415, 0], ["Fe", "4g", 0.1393, 0.6803, 0], ["B", "4h", 0.0178, 0.2881, 0.5], ["B", "4h", 0.0538, 0.5663, 0.5], ["B", "4h", 0.1037, 0.9717, 0.5], ["B", "4h", 0.1308, 0.816, 0.5], ["B", "4h", 0.2077, 0.2356, 0.5], ["B", "4h", 0.2492, 0.5805, 0.5]], "relaxed_in": "r²SCAN", "starting_structure": "a calculated one from the Open Quantum Materials Database"}, "values": {"plasma_frequency_eV": 1.77, "rms_fermi_velocity_1e5_m_per_s": 2.7, "resistivity_times_mean_free_path_1e-16_ohm_m2": 48.0, "lowest_plasma_frequency_eV": 1.49, "highest_plasma_frequency_eV": 1.95, "resistivity_times_mean_free_path_along_best_axis_1e-16_ohm_m2": 42.0, "resistivity_times_mean_free_path_along_worst_axis_1e-16_ohm_m2": 63.1}, "ground_state": {"method": "r²SCAN", "program": "dft", "energy_above_hull_meV_per_atom": 0, "magnetic_order": "none"}, "notes_on_the_results": {"notes": ["The plasma frequency is 1.95 eV along b, 1.85 along a and 1.49 along c, with a root mean square of 1.77. On their own k-mesh, these sums have 0.15 states per eV and atom at the Fermi level.", "The resistivity times λ is 42.0 × 10⁻¹⁶ Ω m² along b, 43.7 along a and 63.1 along c, with a harmonic mean of 48.0."]}, "run_times": {"this_property": ["r²SCAN single point with band energies, 3 runs (36 atoms, 144 k-points): from 23 s (bands at 56 k-points) to 38 s (bands at 320 k-points) on 16 vCPUs (AMD EPYC), summing to 84 s.", "BoltzTraP2, band interpolation and Boltzmann transport, 2 runs (36 atoms, 7 bands): 3 s (56 irreducible k-points) and 3 s (126 irreducible k-points) on 4 vCPUs (AMD EPYC).", "Together these used 23 vCPU-minutes."]}}